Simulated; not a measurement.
{"formula": "MgS", "space_group": "R3m", "property": "lattice thermal conductivity", "of": {"temperature_K": 600}, "method": {"name": "the phonons' Boltzmann equation with three-phonon, four-phonon and isotope scattering, and wave-like tunnelling between branches, on forces from r²SCAN", "program": "The DFT code, phono3py 4.13 and FourPhonon 1.3, with our own scripts for the force constants", "known_error": "In our test of r²SCAN near 300 K on 44 crystals that are bonded in three dimensions, it lay typically 13% above single crystals' measured values and 50% above polycrystals', and one in ten was off by a factor of 2."}, "notes": ["The conductivity is a mean over directions, for the perfect lattice as it is at 0 K, whether or not that survives to this temperature.", "The force constants were fitted to the forces in 170 randomly displaced supercells, with Born charges found by perturbation theory with r²SCAN.", "The strongest bonds set the cubic forces' share, which says little of a loosely held atom.", "The carriers' medians are weighted by the heat that each mode carries, and that of the free path needn't be the product of the other two. These medians follow whichever modes still carry the heat, so more scattering can raise them.", "Branches are counted from the lowest at each wavevector.", "The phonons' mesh has 1,521 wavevectors, and a listed mode's share of the heat is that of all its equivalent wavevectors together. The modes nearest Γ also stand for the longer waves that the mesh misses, so their shares, and those of the lowest frequencies, depend on the mesh. The four-phonon rates are sampled at random, so the lifetime and share of a mode that is scattered mostly that way can be far off.", "Tunnelling between branches is in the conductivity, and is left out of the shares of the heat and of the medians.", "An element's sites are numbered in the order in which the structure lists them.", "Wavevectors q are in the reciprocal axes of the conventional cell.", "The remaining notes are on the crystal's structure and ground state.", "The gap in r²SCAN is typically 20 to 30% too narrow, by our tests."], "values": {"conductivity_W_per_m_K": 14, "conductivity_by_axis_W_per_m_K": {"a": 14, "b": 14, "c": 13}, "isotopically_pure_conductivity_W_per_m_K": 14, "conductivity_in_100_nm_grains_W_per_m_K": 9.5, "conductivity_by_axis_within_one_100_nm_grain_W_per_m_K": {"a": 9.9, "b": 9.9, "c": 8.8}, "frequency_below_which_heat_is_carried_in_100_nm_grains_cm-1": {"50%": 113, "90%": 209}, "percent_of_heat_by_the_lowest_three_branches_in_100_nm_grains": 35, "lattice_thermal_diffusivity_mm2_per_s": 7.9, "isochoric_heat_capacity_MJ_per_m3_K": 1.76, "heat_carriers": {"median_free_path_nm": 27, "median_speed_km_per_s": 3.3, "median_lifetime_ps": 7.2, "percent_of_heat_capacity_that_carries_half_the_heat": 3.9}, "frequency_below_which_heat_is_carried_cm-1": {"50%": 95, "90%": 181}, "percent_of_heat_by_frequency_cm-1": {"0 to 25": 6, "25 to 50": 17, "50 to 75": 17, "75 to 100": 13, "100 to 125": 15, "125 to 150": 14, "150 to 175": 7, "175 to 200": 3, "200 to 225": 2, "225 to 250": 2, "over 250": 4}, "percent_of_heat_by_branch": {"1": 14, "2": 16, "3": 17, "4": 8, "5": 7, "6": 5, "7 to 24": 32}, "modes_that_carry_the_most_heat": [{"branch": 3, "at": "q = (1/13, 0, 0)", "equivalent_wavevectors": 6, "frequency_cm-1": 49, "speed_km_per_s": 6.7, "lifetime_ps": 44, "percent_of_heat": 3.0}, {"branch": 3, "at": "q = (1/13, 0, 1/3)", "equivalent_wavevectors": 6, "frequency_cm-1": 50, "speed_km_per_s": 6.3, "lifetime_ps": 42, "percent_of_heat": 2.2}, {"branch": 3, "at": "q = (0, 1/13, 1/3)", "equivalent_wavevectors": 6, "frequency_cm-1": 55, "speed_km_per_s": 6.8, "lifetime_ps": 30, "percent_of_heat": 1.8}, {"branch": 4, "at": "q = (1/13, 0, 2/3)", "equivalent_wavevectors": 6, "frequency_cm-1": 57, "speed_km_per_s": 6.1, "lifetime_ps": 32, "percent_of_heat": 1.2}, {"branch": 2, "at": "q = (1/13, 0, 1/3)", "equivalent_wavevectors": 6, "frequency_cm-1": 27, "speed_km_per_s": 3.4, "lifetime_ps": 80, "percent_of_heat": 1.2}, {"branch": 3, "at": "q = (0, 0, 1/3)", "equivalent_wavevectors": 2, "frequency_cm-1": 20, "speed_km_per_s": 7.0, "lifetime_ps": 150, "percent_of_heat": 1.2}, {"branch": 2, "at": "q = (1/13, 0, 0)", "equivalent_wavevectors": 6, "frequency_cm-1": 23, "speed_km_per_s": 3.2, "lifetime_ps": 74, "percent_of_heat": 1.1}, {"branch": 1, "at": "q = (1/13, 0, 1/3)", "equivalent_wavevectors": 6, "frequency_cm-1": 26, "speed_km_per_s": 3.3, "lifetime_ps": 76, "percent_of_heat": 1.1}], "heat_capacity_weighted_anharmonic_linewidth_percent_of_frequency": 1.9, "that_linewidth_without_four_phonon_scattering_percent": 0.8, "cubic_forces_at_classical_thermal_displacements_percent_of_harmonic": 29, "four_phonon_percent_of_heat_carrying_phonons_scattering": 23, "tunnelling_percent_of_conductivity": 2}, "structure": {"cell": {"a": 4.015, "c": 39.012}, "sites": [["Mg", "3a", 0, 0, 0], ["Mg", "3a", 0, 0, 0.1662], ["Mg", "3a", 0, 0, 0.4164], ["Mg", "3a", 0, 0, 0.5831], ["S", "3a", 0, 0, 0.1033], ["S", "3a", 0, 0, 0.3536], ["S", "3a", 0, 0, 0.5201], ["S", "3a", 0, 0, 0.937]], "relaxed_in": "r²SCAN", "starting_structure": "a calculated one from the Alexandria database"}, "ground_state": {"method": "r²SCAN", "program": "dft", "energy_above_hull_meV_per_atom": 27, "magnetic_order": "none"}, "notes_on_the_results": {"notes": ["The conductivity would be 36% higher without four-phonon scattering, and 6% lower in the relaxation-time approximation.", "Our own correction for the longest sound waves, which phono3py's mesh samples poorly, gives 6% of the conductivity.", "The grains' walls are taken to scatter every phonon. The conductivity in grains includes 0.30 W/(m K) of tunnelling, which was calculated again with the walls' scattering added to the modes' widths. The values by axis within one grain include tunnelling.", "By the fitted force constants, the lowest optical mode at Γ is 67 cm⁻¹, moving the atoms mostly perpendicular to c, with 56% of its kinetic energy on S (26% on S4 and 22% on S1) and 44% on Mg (20% on Mg4 and 16% on Mg3); and the lowest mode of the waves that double the cell, at q = (0, 0, 3/2), is 37 cm⁻¹, moving the atoms mostly perpendicular to c, with 57% of its kinetic energy on S (25% on S1 and 23% on S3) and 43% on Mg (19% on Mg3 and 18% on Mg2). Under 40 cm⁻¹ the fit can be off by tens of cm⁻¹, and can hide a weak instability. A mode can be low because its atoms are heavy, so these shares needn't show which atom is held most loosely.", "A separate calculation of its harmonic spectrum, by frozen waves, found no imaginary mode at its own wavevectors.", "The remaining notes are on the crystal's structure and ground state.", "The crystal lies 27 meV per atom above another structure of this formula, a measured one (COD 9008672) in space group Fm-3m."]}, "run_times": {"this_property": ["Drawing of randomly displaced supercells: 1 s on 4 vCPUs (AMD EPYC).", "r²SCAN single point, 90 runs: from 6 s (40 atoms, 8 k-points) to 15 s (40 atoms, 12 k-points) on 16 vCPUs (AMD EPYC), summing to 14 min.", "r²SCAN single point, 84 runs: from 13 s (24 atoms, 18 k-points) to 22 s (32 atoms, 12 k-points) on 4 vCPUs (AMD EPYC), summing to 23 min.", "r²SCAN DFPT permittivity and Born charges with their ground state (8 atoms, 64 k-points, further k-points of its own for the field's response): 26 s on 4 vCPUs (AMD EPYC).", "phono3py and FourPhonon, phonon Boltzmann transport with three-phonon scattering and randomly sampled four-phonon processes, after a fit of force constants to given forces (8 atoms, 1,521 three-phonon q-points): 2.8 min on 16 vCPUs (Intel Xeon).", "Together these used 5.9 vCPU-hours."]}}